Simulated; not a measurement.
{"formula": "Cu2MoO4", "space_group": "Fddd", "property": "point defect", "of": {"defect": "Mg on Cu's site"}, "method": {"name": "r²SCAN supercell at one k-point, searched from several starting structures in PBEsol, corrected for its size, and set against HSE06's band edges", "program": "VASP 6.6.1, with our DFT code for the band edges and the permittivity, and pydefect 0.10.1 for the correction"}, "notes": ["Charges from +1 to −1 were calculated, in a supercell of 70 atoms whose images lie 9.9 Å apart. There, at one mean-value k-point, away from Γ, VASP relaxed eleven defect structures with PBEsol, and then, with r²SCAN, the best at each charge that the defect held. A relaxation stops, often at its first step in the second functional, once it is predicted to gain under 4 meV more in the first or 8 meV in the second, and that gain is counted. One that runs out of steps may have up to 50 meV left. The size correction (after Kumagai and Oba) uses a static permittivity of 7.4 to 9.7 by axis.", "Only the nearest neighbours are listed, so longer bonds may be left out.", "The remaining notes are on the crystal's structure and ground state.", "r²SCAN binds monovalent Cu in oxides too weakly against divalent Cu and the metal, by about 0.1 eV for each Cu atom in our test against measurement. So it makes Cu₂O unstable against CuO and Cu, though the real one is stable.", "r²SCAN puts Cu's and Ag's filled d levels too high, so such a compound's gap is typically 0.8 to 1.5 eV too narrow, and can close."], "caution": "Some of these results are doubtful; see the notes after them.", "values": {"stable_charges": null, "transition_levels": null, "formation_energy_with_fermi_level_at_valence_band_top_eV": null, "formation_energy_with_fermi_level_in_mid_gap_eV": null}, "structure": {"origin_choice": 2, "cell": {"a": 8.917, "b": 9.26, "c": 9.949}, "sites": [["Cu", "16g", 0.125, 0.125, 0.4927], ["Mo", "8a", 0.125, 0.125, 0.125], ["O", "32h", -0.0133, 0.267, 0.4833]], "relaxed_in": "r²SCAN", "starting_structure": "a calculated one from the Open Quantum Materials Database"}, "ground_state": {"method": "r²SCAN", "program": "our DFT code", "energy_above_hull_meV_per_atom": 52, "magnetic_order": "none"}, "notes_on_the_results": {"notes": ["The band edges are HSE06's, by our DFT code, 2.5 eV apart. Aligned by the mean electrostatic potential, HSE06's valence-band top lies 0.66 eV below r²SCAN's, and its conduction-band bottom 0.26 eV above r²SCAN's, whose gap is 1.62 eV with the supercell's settings. Unless it is said below, a deep level stays put while those edges move, so its depth changes by that edge's shift.", "The defect's levels aren't settled, since at a charge of −1 the whole cell rearranged. Started from the same rearrangement, the perfect supercell gains nothing that matters in PBEsol, so the rearrangement is the defect's own, and reaches too far for this cell.", "The study goes on without counting those runs of the defect, so none of the numbers below is settled. As the Fermi level rises through the gap, the defect's charge goes from +1 to 0. (+1/0) lies 1.49 eV above the valence-band top and 1.05 eV below the conduction-band bottom. A missing state could only deepen the donor level.", "At a charge of +1, it has 5 O at 1.99 to 2.31 Å, where Cu had 2 O at 1.81 Å, and lies 1.3 Å off the site, and one Cu atom has moved 0.7 Å away from the defect's site. At a charge of 0, with one unpaired electron and 83% of the atoms' spin on one Mo, it has 4 O at 1.94 to 1.98 Å, where Cu had 2 O at 1.81 Å, and lies 0.8 Å off the site.", "Formation energy, not settled: 1.98 eV with the Fermi level in mid-gap (0.71 eV at the valence-band top and 2.21 eV at the conduction-band bottom), under the conditions of growth that favour the defect most, with chemical potentials, counted from the elements at 0 K, of −5.05 eV for Mg and 0.00 eV for Cu, in equilibrium with solid CuMoO₄ from the Materials Project and solid MgMoO₄ from the Materials Project. These energies put the crystal 52 meV per atom above its competing phases of other formulas, so it is taken as level with them, which narrows the chemical potentials' range or fixes them.", "At a charge of 0 the defect can capture a hole from the valence-band top, which frees 1.49 eV. Its luminescence isn't settled, since its levels aren't, so these numbers are only for information. The atoms then move, by 12.1 amu^½ Å in mass-weighted distance, and give 0.78 eV to phonons, so the emission peaks at 0.72 eV. Of that relaxation, 0.09 eV is the correction for the cell's size, mostly for the ions' polarisation beyond it. The motion and its forces are only those within the cell. By the forces that set off that motion, the phonons' mean energy is 43 meV, and so the Huang–Rhys factor is 18. That makes the band 0.43 eV wide at half its height in the cold, and 0.52 eV at 300 K. The two states' parabolas cross 0.17 eV up, which is the classical barrier to capture without light. Any error in HSE06's gap passes into these energies.", "At a charge of −1 at least one starting structure didn't settle, or rearranged the whole cell, and is left out.", "These further numbers aren't settled. Another state at a charge of −1 isn't counted, since the whole cell rearranged. If it is counted, then by r²SCAN's own states, at +1, 0 and −1, (0/−1) lies 0.14 eV below the conduction-band bottom.", "The remaining notes are on the crystal's structure and ground state.", "The crystal's relaxation moved far from the starting structure."], "on_the_method": {"known_error": "Twenty donors' levels were 0.15 eV from measured ones on average, but the seven deeper than 0.1 eV were 0.4 off and the worst 1.4; formation energies were 0.5 eV off for Schottky and Frenkel pairs, nearly all in halides, and a like calculation of neutral oxygen vacancies was 0.8 eV off."}}, "run_times": {"this_property": ["Our DFT code, r²SCAN single point (14 atoms, 4×4×4 k-mesh): 17 s on 4 vCPUs (Intel Xeon Platinum 8259CL).", "Our DFT code, HSE06 single point with band energies (14 atoms, 4×4×4 k-mesh, bands at 2 k-points): 68 s on 16 vCPUs (AMD EPYC).", "Our DFT code, r²SCAN single point with band energies (14 atoms, 5×5×5 k-mesh, bands at 4 k-points): 36 s on 4 vCPUs (AMD EPYC 7R43).", "Our DFT code, r²SCAN DFPT Γ-point phonons, permittivity and Born charges with their ground state (14 atoms, 75 k-points, further k-points of its own for the field's response): 2.5 min on 4 vCPUs (Intel Xeon 6975P-C).", "pydefect, finite-size charge corrections, 12 runs: 2 to 3 s each on 4 vCPUs (AMD EPYC), summing to 29 s.", "Its runs, timed or not, include those on the perfect crystal, and any on an element, but not those behind its hull of competing phases."]}}